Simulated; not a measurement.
{"formula": "Mg9Ag11In4", "space_group": "Cmmm", "property": "plasma frequency and Fermi velocity", "method": {"name": "r²SCAN", "program": "The DFT code and BoltzTraP2 26.3.1", "known_error": "In our tests on 28 metals, its plasma frequencies missed the measured ones by 13% in the median and were mostly too high, most of all in the magnets Fe and FeSn, at 1.7 and 2.6 times the measured."}, "notes": ["BoltzTraP2 interpolated the bands from 3801 irreducible k-points. The sums over the Fermi surface are at 300 K, without spin–orbit coupling. The plasma frequency is Drude's, unscreened. All electrons are taken to have one mean free path λ, which isn't calculated. Correlations that make electrons heavier are left out."], "values": {"plasma_frequency_eV": 4.96, "rms_fermi_velocity_1e5_m_per_s": 8.26, "resistivity_times_mean_free_path_1e-16_ohm_m2": 17.7, "lowest_plasma_frequency_eV": 4.56, "highest_plasma_frequency_eV": 5.41, "resistivity_times_mean_free_path_along_best_axis_1e-16_ohm_m2": 14.9, "resistivity_times_mean_free_path_along_worst_axis_1e-16_ohm_m2": 20.2}, "structure": {"cell": {"a": 14.442, "b": 19.607, "c": 3.23}, "sites": [["Mg", "2a", 0, 0, 0], ["Mg", "8p", 0.1064, 0.4044, 0], ["Mg", "8p", 0.1163, 0.2316, 0], ["Ag", "2c", 0.5, 0, 0.5], ["Ag", "4h", 0.2991, 0, 0.5], ["Ag", "4j", 0, 0.1322, 0.5], ["Ag", "4j", 0, 0.3133, 0.5], ["Ag", "8q", 0.2255, 0.3213, 0.5], ["In", "8p", 0.1681, 0.0817, 0]], "relaxed_in": "r²SCAN", "starting_structure": "a calculated one from the Alexandria database"}, "ground_state": {"method": "r²SCAN", "program": "dft", "energy_above_hull_meV_per_atom": 37, "magnetic_order": "none"}, "notes_on_the_results": {"notes": ["The plasma frequency is 5.41 eV along c, 4.86 along b and 4.56 along a, with a root mean square of 4.96. On their own k-mesh, these sums have 0.26 states per eV and atom at the Fermi level.", "The resistivity times λ is 14.9 × 10⁻¹⁶ Ω m² along c, 18.9 along b and 20.2 along a, with a harmonic mean of 17.7."]}, "run_times": {"this_property": ["r²SCAN single point with band energies, 19 runs (24 atoms, 108 k-points): from 44 s (bands at 90 k-points) to 2.6 min (bands at 320 k-points) on 16 vCPUs (Intel Xeon), summing to 38 min.", "BoltzTraP2, band interpolation and Boltzmann transport, 5 runs (24 atoms): from 5 s (10 bands, 36 irreducible k-points) to 18 s (11 bands, 1,421 irreducible k-points) on 4 vCPUs (Intel Xeon), summing to 58 s.", "BoltzTraP2, band interpolation and Boltzmann transport (24 atoms, 11 bands, 3,801 irreducible k-points): 63 s on 32 vCPUs (AMD EPYC).", "Together these used 11 vCPU-hours."]}}